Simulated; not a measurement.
{"formula": "W2MnRh9", "space_group": "P4/mmm", "property": "Bader charges", "method": {"name": "r²SCAN, with Bader's analysis of the density", "program": "our DFT code", "known_error": "In our tests on over 100 crystals, our DFT code's and VASP's mean charges of an element differed by 0.01 e in the median, and by about 0.3 e at most, in perchlorates, where our DFT code's match a calculation with all the electrons."}, "notes": ["A Bader charge is not an oxidation state: in a salt it's usually smaller, and in an alloy it also counts how the atoms share the space.", "Our own script averages the atoms' charges, and gives any maximum of the density on a bond between two like atoms of a non-metal or metalloid to those atoms.", "Electrons between the atoms, as in an electride, count as an atom's unless the density has a maximum there.", "The values leave out spin–orbit coupling.", "The remaining notes are on the crystal's structure and ground state.", "r²SCAN can give a metal moments that are too large, or that the real one lacks, and can choose the wrong order."], "caution": "The crystal's structure or ground state is in some doubt; see the notes after the results.", "values": {"mean_charges_e": {"W": 1.15, "Mn": 0.89, "Rh": -0.35}, "mean_basin_volumes_Å3": {"W": 12.9, "Mn": 10.4, "Rh": 14.7}}, "structure": {"cell": {"a": 3.831, "c": 11.461}, "sites": [["W", "2g", 0, 0, 0.3273], ["Mn", "1a", 0, 0, 0], ["Rh", "1c", 0.5, 0.5, 0], ["Rh", "2e", 0, 0.5, 0.5], ["Rh", "2h", 0.5, 0.5, 0.3354], ["Rh", "4i", 0, 0.5, 0.1713]], "relaxed_in": "r²SCAN", "starting_structure": "a calculated one from the Alexandria database"}, "ground_state": {"method": "r²SCAN", "program": "our DFT code", "energy_above_hull_meV_per_atom": 2, "magnetic_order": "ferromagnetic", "kind_of_order_is_decided_in_this_method": false}, "notes_on_the_results": {"notes": ["The remaining notes are on the crystal's structure and ground state.", "The magnetic order is undecided, since the lowest states are too close to rank with confidence."]}, "run_times": {"this_property": ["Our DFT code, r²SCAN single point with Bader charges (12 atoms, 648 k-points, spin-polarised): 37 s on 16 vCPUs (AMD EPYC)."]}}